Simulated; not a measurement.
{"formula": "Gd2(C3H2O6)3·6H2O", "space_group": "R32", "property": "surface energy and band edges", "of": {"face": "(0 1 -1 2)", "terminations": ["O (out of HO), with H (out of HO) at 0.21 Å and CHO at 0.72 Å beneath it as cut", "O (out of HO), with C at 0.12 Å, H (out of HO) at 0.21 Å and CHO at 0.73 Å beneath it as cut"]}, "method": {"name": "r²SCAN+rVV10 on a slab, with HSE06 for the band edges that are marked so", "program": "dft", "known_error": "Magnets with a gap are untested, and on ten faces of other crystals ionisation energies were on average 0.8 eV too low in r²SCAN and 0.4 eV off in HSE06, and up to 1.7 and 1.1 too low."}, "notes": ["The slab was started in the crystal's magnetic order, and no other was tried at the face.", "The band edges are the crystal's own, and leave out the face's states in the gap, which either side may hold.", "Layers, chains or molecules can stay where the learned potential left them, with forces under the limit, so the outer atoms' moves are unsure.", "The moments are sizes, for each element's outermost atoms, however deep those lie. Each is within a sphere whose radius is about 0.4 of its atom's shortest bond, so a change in that bond at the face changes the value by that alone.", "The cut isn't flat, but goes round some atoms.", "The cut breaks 1.2 C–C (1.56 Å) and 1.2 C–O (1.39 Å) bonds per nm², besides 7.1 H···O (1.57 to 1.93 Å) hydrogen bonds, for the two new faces together.", "The slab's two sides differ, so its energy and stress are their means, and any pair of numbers is in the order of the terminations.", "The slab's atoms weren't shaken in DFT, so any distortion that orders the orbitals at the face may have been missed. In our tests with a U on six faces whose ions have a choice of orbitals, shaking lowered two surface energies, by 12 and 23%.", "The slab is bare and stoichiometric. A learned potential (PET-OMat, with Tb for Gd) chose its cut and starting positions, from which r²SCAN+rVV10 relaxed it, with its middle held. A reconstruction may have been missed.", "The remaining notes are on the crystal's structure and ground state.", "The gap in r²SCAN+rVV10 is typically 20 to 30% too narrow, by our tests.", "r²SCAN+rVV10 can choose the wrong magnetic order, or give one to a crystal that really has none."], "caution": "Some of these results are doubtful; see the notes after them.", "structure": {"cell": {"a": 9.603, "c": 20.414}, "sites": [["Gd", "6c", 0, 0, 0.2322], ["H", "18f", 0.0282, 0.835, 0.6447], ["H", "18f", 0.0707, 0.5646, 0.7907], ["H", "18f", 0.0868, 0.8424, 0.8704], ["C", "9d", 0.4648, 0, 0], ["C", "18f", 0.0221, 0.3785, 0.0604], ["O", "18f", 0.0133, 0.8317, 0.151], ["O", "18f", 0.0377, 0.2702, 0.7613], ["O", "18f", 0.058, 0.4903, 0.2641], ["O", "18f", 0.0541, 0.856, 0.3193]], "relaxed_in": "r²SCAN+rVV10", "starting_structure": "a measured one from the Crystallography Open Database", "slab": {"atoms": 159, "thickness_A": 19.3, "surface_cell": {"a": 8.78, "b": 9.6, "gamma": 90.0}}}, "values": {"mean_surface_energy_J_per_m2": 0.56, "ionisation_energy_eV": [7.04, 7.36], "electron_affinity_eV": [2.65, 2.97], "ionisation_energy_hse06_eV": [7.88, 8.19], "electron_affinity_hse06_eV": [2.05, 2.36], "filled_surface_states_above_valence_top_eV": 2.34, "empty_surface_states_below_conduction_bottom_eV": 0.17, "mean_tensile_surface_stress_averaged_over_directions_N_per_m": 0.6, "outer_atoms_move_out_from_slab_middle_A": [{"O": -0.12}, {"O": -0.53}], "moment_within_spheres_of_topmost_atoms_μB": [{"Gd": 6.89}, {"Gd": 6.89}], "their_moment_within_spheres_in_the_crystal_μB": [{"Gd": 6.89}, {"Gd": 6.89}]}, "ground_state": {"method": "r²SCAN+rVV10", "program": "dft", "energy_above_hull_meV_per_atom": 65, "magnetic_order": "ferromagnetic", "kind_of_order_is_decided_in_this_method": false}, "notes_on_the_results": {"notes": ["Relaxing forms new H–O bonds of 1.03 Å.", "It moves H atoms by up to 1.9 Å, so the values are of a face that has rearranged, and may no longer end as it was cut.", "The face's states suggest that broken C–O and C–C bonds are left dangling, and a face that rebonds can have a far lower energy and other band edges.", "Another cut of this face, which the learned potential puts about as low or lower, wasn't calculated to the end or failed a check.", "The remaining notes are on the crystal's structure and ground state.", "The magnetic order is undecided, since the lowest states are too close to rank with confidence.", "The gap depends on the order: in r²SCAN+rVV10 and on the same k-points, another state, with opposed spins and no net moment, has a gap that is 0.06 eV wider."]}, "run_times": {"this_property": ["The learned potential PET-OMat, first guess at the structure, which DFT may not use (53 atoms): 14 s on 4 vCPUs (Intel Xeon).", "The learned potential PET-OMat, screening and relaxations of candidate slabs, 6 runs: from 8 s (at most 96 atoms) to 17 min (at most 200 atoms, 8 faces) on 16 vCPUs, summing to 36 min.", "r²SCAN+rVV10 single point, 22 runs (spin-polarised): from 19 s (106 atoms, 4 k-points, cell with vacuum) to 18 min (159 atoms, 42 k-points, cell with vacuum) on 16 vCPUs, summing to 81 min.", "r²SCAN+rVV10 single point (265 atoms, 24 k-points, spin-polarised, cell with vacuum): 33 min on 32 vCPUs (Intel Xeon).", "r²SCAN+rVV10 relaxation in a fixed cell, 8 runs (spin-polarised, cell with vacuum): from 52 s (106 atoms, 4 k-points, 9 steps) to 26 min (159 atoms, 2 k-points, 39 steps) on 16 vCPUs, summing to 51 min.", "r²SCAN+rVV10 single point with band energies, 5 runs (spin-polarised): from 9 s (53 atoms, 16 k-points, bands at 1 k-point) to 14 min (265 atoms, 6 k-points, bands at 14 k-points, cell with vacuum) on 16 vCPUs, summing to 25 min.", "HSE06 single point with band energies (53 atoms, 16 k-points, bands at 2 k-points, spin-polarised): 3.5 min on 16 vCPUs (Intel Xeon).", "HSE06 single point, 3 runs (106 atoms, 4 k-points, spin-polarised, cell with vacuum): 2.9 to 3.8 min each on 16 vCPUs (AMD EPYC), summing to 10 min.", "Together these used 73 vCPU-hours.", "These runs were for 6 cuts of its faces together."]}}